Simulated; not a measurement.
{"formula": "La2MgAu3Ga4", "space_group": "P-4m2", "property": "electric field gradients and quadrupole couplings", "method": {"name": "r²SCAN", "program": "dft", "known_error": "These runs use's own PAW data, which differ from the ground state's."}, "notes": ["The gradients are for atoms at rest. Vzz is the tensor's principal value of largest size. A coupling is the size of eQVzz/h, for the isotope's tabulated quadrupole moment Q (Stone, IAEA, INDC(NDS)-0833, 2021). A site's number counts its element's sites in the structure's order.", "Spin–orbit coupling is left out, which can move the gradients at and beside Au. In our tests it moved some heavy elements' by next to nothing, and Bi's in Bi₂Se₃ by over half."], "caution": "Some of these results are doubtful; see the notes after them.", "values": {"sites": {"La": {"Vzz_1e21_V_per_m2": 8.01, "asymmetry": 0.18, "isotope": "139La", "quadrupole_coupling_size_MHz": 39.9, "highest_NQR_line_MHz": 8.53}, "Mg": {"Vzz_1e21_V_per_m2": -0.98, "asymmetry": 0.0, "isotope": "25Mg", "quadrupole_coupling_size_MHz": 4.71, "highest_NQR_line_MHz": 1.41}, "Au1": {"Vzz_1e21_V_per_m2": -6.89, "asymmetry": 0.0, "Vzz_axis": "along c", "isotope": "197Au", "quadrupole_coupling_size_MHz": 91.2, "highest_NQR_line_MHz": 45.6}, "Au2": {"Vzz_1e21_V_per_m2": -1.52, "asymmetry": 0.76, "Vzz_axis": "at right angles to c", "isotope": "197Au", "quadrupole_coupling_size_MHz": 20.1, "highest_NQR_line_MHz": 11.0}, "Ga1": {"Vzz_1e21_V_per_m2": -3.68, "asymmetry": 0.0, "isotope": "69Ga", "quadrupole_coupling_size_MHz": 15.2, "highest_NQR_line_MHz": 7.62}, "Ga2": {"Vzz_1e21_V_per_m2": -4.11, "asymmetry": 0.0, "isotope": "69Ga", "quadrupole_coupling_size_MHz": 17.0, "highest_NQR_line_MHz": 8.5}, "Ga3": {"Vzz_1e21_V_per_m2": -1.77, "asymmetry": 0.06, "isotope": "69Ga", "quadrupole_coupling_size_MHz": 7.33, "highest_NQR_line_MHz": 3.67}}}, "structure": {"cell": {"a": 4.378, "c": 11.014}, "sites": [["La", "2g", 0, 0.5, 0.2568], ["Mg", "1a", 0, 0, 0], ["Au", "1b", 0.5, 0.5, 0], ["Au", "2g", 0, 0.5, 0.6278], ["Ga", "1c", 0.5, 0.5, 0.5], ["Ga", "1d", 0, 0, 0.5], ["Ga", "2g", 0, 0.5, 0.8579]], "relaxed_in": "r²SCAN", "starting_structure": "a calculated one from the Alexandria database"}, "ground_state": {"method": "r²SCAN", "program": "dft", "energy_above_hull_meV_per_atom": 35, "magnetic_order": "none"}, "notes_on_the_results": {"notes": ["By Löwdin's projections in the DFT code, Au1's d orbitals hold 9.61 electrons, and dxy + dx²−y² − (dxz + dyz)/2 − dz² is +0.03, with z along the axis of Vzz; Au2's d orbitals hold 9.51 electrons, and dxy + dx²−y² − (dxz + dyz)/2 − dz² is +0.01, with z along the axis of Vzz. These counts move charge from anions to cations, so they compare only between sites with like neighbours, and to about 0.03 electron. A positive imbalance makes Vzz more positive, but uneven p orbitals, which aren't counted, often outweigh it.", "The gradient at Au1 and Au2 is less sure than the known error says. Those of linear gold(I) were 11 to 38% too small, and those of square-planar gold(III) up to 1.9 mm/s off, most of all where the measured one is near zero.", "At La, Mg, Ga1, Ga2 and Ga3, a coarser mesh of k-points may change the gradient by up to a quarter, or by 0.04 × 10²¹ V/m² where it is small."]}, "run_times": {"this_property": ["r²SCAN single point with electric field gradients (10 atoms, 1,960 k-points): 3.7 min on 4 vCPUs (Intel Xeon).", "r²SCAN single point with electric field gradients on a coarser k-mesh as a check (10 atoms, 864 k-points): 2.2 min on 4 vCPUs (Intel Xeon).", "r²SCAN single point (10 atoms, 384 k-points): 45 s on 4 vCPUs (AMD EPYC).", "Together these used 26 vCPU-minutes."]}}